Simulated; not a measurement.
{"material": "PdCoO₂ on c-BN(110)", "family": "contacts to nitride semiconductors", "design": {"semiconductor": "c-BN", "face": "(110)", "contact": "PdCoO2"}, "name": "PdCoO₂ on c-BN(110)", "semiconductor": "c-BN", "semiconductor_face": "(110)", "contact": "PdCoO2", "contact_structure": "delafossite", "contact_space_group": "R-3m", "spin": "none, so any magnetic order is left out", "terminating_element": null, "segregated_element": null, "method": "Periodic cells of alternating semiconductor and contact, each with two interfaces and its own orientation of the contact, which takes the strain. The learned potential PET-MAD chose each cell's endings and arrangement. Our DFT code then relaxed all but the semiconductor's middle in r²SCAN (PAW, 480 eV). A barrier joins r²SCAN's Fermi level to the bulk's HSE06 band edges through the electrostatic potential in that middle, with spin–orbit coupling in the valence edge. It and the interface energy are means of the cell's two interfaces. The interface energy is against the bulk semiconductor and the strained contact, whose strain energy is the learned potential's, at the chemical potentials given, which are in the middle of any range that is left free, and against the pure element for any added atoms. That with no reservoir has each cell at the potentials that favour it least, of those that the two crystals allow. A relaxation has settled once its forces are under 0.12 eV/Å and the next step promises under 0.03 eV, or once they are under 0.35 eV/Å and two steps have gained under 0.03 eV.", "check_against_measurements": {"summary": "This method failed its comparison with measurements on such contacts. Against published electron barriers of 13 contacts on GaN and AlN, it was 1.16 eV off (root mean square), though studies of n-type and p-type layers differ by more than that among themselves. Within one study, the difference between two contacts was 1.00 eV off, which is worse than the 0.42 eV of predicting none. AlGaN₂, BN, most compounds and interface energies are unchecked. That comparison came before the search was made to favour stoichiometric faces, and a rerun of most of its cases was still worse than predicting none. The calculated gaps of GaN and AlN are 3.15 and 5.61 eV, against a measured 3.43 (Liu et al., MRS Proceedings) and 6.02 (Physical Review B 82, 075208, 2010). So these values are this method's, and aren't known to be a real contact's.", "properties": {}}, "notes": ["with one cell, the barrier is that of the arrangement found, and another search could give a different one", "every interface is clean and at 0 K; the search lets the outer 3 to 4 Å of each crystal mix, which for a reactive metal can take up most or all of the contact, as that may be only 11 Å thick", "the search is short and can miss the lowest arrangement, and the barriers have no image lowering or band bending", "the k-mesh is shifted to leave out the zone's centre, so states at a band's very edge aren't sampled; a negative barrier means that the Fermi level lies in the band, and its size is rough", "VASP supplied the band edges' small steps from the k-mesh to the true extrema, and the spin–orbit shift", "in choosing the cells, any more or less N than a stoichiometric face has was priced at whichever end of the semiconductor's range of chemical potentials favours it least"], "electron_barrier_eV": 4.58, "hole_barrier_eV": 1.2, "hse06_band_gap_eV": 5.78, "interface_energy_J_per_m2": 0.89, "interface_energy_with_no_reservoir_J_per_m2": 3.14, "values_are": "means over the cells", "cells_without_a_result": 0, "barrier_standard_error_eV": 0.3, "barrier_standard_error_is": "from the difference between a cell's two interfaces", "chemical_potentials_against_the_elements_eV": {"B": -1.32, "N": -1.32, "Pd": -1.44, "Co": -1.44, "O": -0.72}, "cells": [{"contact_face": "(0001)", "contact_strains_percent": [4.4, -4.1], "area_angstrom2": 55.4, "formula": "B78Co25N76O50Pd16", "electron_barrier_eV": 4.58, "hole_barrier_eV": 1.2, "interface_energy_J_per_m2": 0.89, "rough_electron_barriers_at_the_semiconductors_upper_and_lower_faces_from_the_field_in_its_middle_eV": [4.28, 4.88], "k_mesh": [6, 4, 1], "largest_force_eV_per_angstrom": 0.27, "relaxation_settled": true, "thickest_mixed_layer_angstrom": 0.6, "contact_atoms": 91, "contact_atoms_over_3.6_angstrom_from_the_semiconductors": 50, "structure_from_the_learned_potential": {"lattice_angstrom": [[5.11, 0.0, 0.0], [0.0, 10.84, 0.0], [0.227, -2.58, 33.086]], "species": ["O", "O", "O", "O", "O", "O", "O", "O", "Co", "Co", "Co", "Co", "Co", "Co", "Co", "Co", "O", "O", "O", "O", "O", "O", "O", "O", "B", "B", "B", "B", "B", "Co", "N", "N", "N", "N", "N", "N", "B", "B", "B", "N", "B", "B", "N", "N", "N", "B", "B", "N", "N", "B", "B", "N", "N", "B", "B", "B", "N", "N", "B", "N", "N", "N", "N", "N", "N", "N", "N", "B", "B", "B", "B", "B", "B", "N", "N", "N", "N", "N", "N", "B", "B", "B", "B", "B", "B", "N", "N", "N", "N", "N", "N", "B", "B", "B", "B", "B", "B", "N", "N", "N", "N", "N", "N", "B", "B", "B", "B", "B", "B", "N", "N", "N", "N", "N", "N", "B", "B", "B", "B", "B", "B", "N", "N", "N", "N", "N", "N", "B", "B", "B", "B", "B", "B", "N", "N", "N", "N", "B", "B", "N", "B", "B", "B", "B", "N", "N", "N", "N", "N", "N", "N", "B", "B", "B", "B", "B", "B", "N", "B", "N", "B", "B", "B", "N", "N", "N", "B", "N", "B", "O", "N", "O", "N", "N", "N", "B", "B", "B", "B", "B", "B", "O", "O", "O", "O", "O", "O", "O", "O", "Co", "Co", "Co", "Co", "Co", "Co", "Co", "Co", "O", "O", "O", "O", "O", "O", "O", "O", "Pd", "Pd", "Pd", "Pd", "Pd", "Pd", "Pd", "Pd", "O", "O", "O", "O", "O", "O", "O", "O", "Co", "Co", "Co", "Co", "Co", "Co", "Co", "Co", "O", "O", "O", "O", "O", "O", "O", "O", "Pd", "Pd", "Pd", "Pd", "Pd", "Pd", "Pd", "Pd"], "cartesian_positions_angstrom": [[2.033, 8.293, -11.246], [4.584, 6.95, -11.24], [4.588, 9.658, -11.224], [2.041, 5.554, -11.215], [2.022, 0.197, -11.178], [4.579, 4.214, -11.153], [4.587, 1.527, -11.133], [2.041, 2.869, -11.122], [2.926, 9.626, -10.297], [2.938, 6.96, -10.306], [0.374, 5.583, -10.293], [0.32, 8.305, -10.289], [0.375, 0.174, -10.234], [2.894, 4.233, -10.209], [2.881, 1.505, -10.182], [0.387, 2.867, -10.167], [3.799, 8.294, -9.353], [1.246, 4.302, -9.282], [1.287, 6.96, -9.306], [3.839, 0.062, -9.24], [1.285, 9.651, -9.232], [1.247, 1.506, -9.2], [3.849, 5.655, -9.186], [3.842, 2.831, -9.114], [1.284, 6.636, -7.939], [3.837, 10.413, -7.887], [1.282, 10.054, -7.843], [3.839, 6.151, -7.838], [3.832, 2.842, -7.709], [1.268, 4.616, -7.425], [2.556, 10.311, -7.235], [5.113, 10.302, -7.232], [2.533, 6.403, -7.222], [0.03, 6.411, -7.218], [2.501, 2.965, -7.065], [0.047, 2.965, -7.055], [1.275, 2.111, -6.923], [2.587, 0.121, -5.841], [5.083, 0.117, -5.838], [1.278, 1.038, -5.82], [2.554, 7.294, -5.814], [0.008, 7.3, -5.813], [1.281, 8.063, -5.7], [3.834, 8.045, -5.693], [3.834, 0.918, -5.678], [2.596, 3.681, -5.648], [5.065, 3.681, -5.647], [3.832, 4.485, -5.618], [1.276, 4.472, -5.599], [3.838, 9.051, -4.581], [1.283, 9.044, -4.572], [2.545, 9.962, -4.526], [0.017, 9.961, -4.523], [3.832, 5.441, -4.496], [3.835, 1.795, -4.487], [1.276, 5.465, -4.471], [2.553, 6.32, -4.458], [5.108, 6.321, -4.462], [1.279, 1.837, -4.455], [2.555, 2.692, -4.43], [0.001, 2.693, -4.43], [3.832, 4.517, -3.194], [3.832, 8.13, -3.194], [3.832, 0.903, -3.194], [1.278, 4.517, -3.194], [1.278, 8.13, -3.194], [1.278, 0.903, -3.194], [0.0, 7.227, -3.194], [0.0, 0.0, -3.194], [0.0, 3.613, -3.194], [2.555, 7.227, -3.194], [2.555, 0.0, -3.194], [2.555, 3.613, -3.194], [0.0, 6.323, -1.916], [0.0, 9.936, -1.916], [0.0, 2.71, -1.916], [2.555, 6.323, -1.916], [2.555, 9.936, -1.916], [2.555, 2.71, -1.916], [1.278, 9.033, -1.916], [1.278, 1.807, -1.916], [1.278, 5.42, -1.916], [3.832, 9.033, -1.916], [3.832, 1.807, -1.916], [3.832, 5.42, -1.916], [1.278, 8.13, -0.639], [1.278, 0.903, -0.639], [1.278, 4.517, -0.639], [3.832, 8.13, -0.639], [3.832, 0.903, -0.639], [3.832, 4.517, -0.639], [2.555, 0.0, -0.639], [2.555, 3.613, -0.639], [2.555, 7.227, -0.639], [5.11, 0.0, -0.639], [5.11, 3.613, -0.639], [5.11, 7.227, -0.639], [2.555, 9.936, 0.639], [2.555, 2.71, 0.639], [2.555, 6.323, 0.639], [0.0, 9.936, 0.639], [0.0, 2.71, 0.639], [0.0, 6.323, 0.639], [3.832, 1.807, 0.639], [3.832, 5.42, 0.639], [3.832, 9.033, 0.639], [1.278, 1.807, 0.639], [1.278, 5.42, 0.639], [1.278, 9.033, 0.639], [3.832, 0.903, 1.916], [3.832, 4.517, 1.916], [3.832, 8.13, 1.916], [1.278, 0.903, 1.916], [1.278, 4.517, 1.916], [1.278, 8.13, 1.916], [0.0, 3.613, 1.916], [0.0, 7.227, 1.916], [0.0, 0.0, 1.916], [2.555, 3.613, 1.916], [2.555, 7.227, 1.916], [2.555, 0.0, 1.916], [0.0, 2.71, 3.194], [0.0, 6.323, 3.194], [0.0, 9.936, 3.194], [2.555, 2.71, 3.194], [2.555, 6.323, 3.194], [2.555, 9.936, 3.194], [1.278, 5.42, 3.194], [1.278, 9.033, 3.194], [1.278, 1.807, 3.194], [3.832, 5.42, 3.194], [3.832, 9.033, 3.194], [3.832, 1.807, 3.194], [3.836, 0.9, 4.441], [1.283, 4.521, 4.471], [1.277, 8.125, 4.441], [1.278, 0.898, 4.481], [0.011, 3.611, 4.476], [2.56, 0.003, 4.469], [3.842, 4.51, 4.472], [2.562, 3.614, 4.475], [0.001, 7.231, 4.471], [2.557, 7.227, 4.477], [0.001, -0.006, 4.474], [3.833, 8.133, 4.484], [5.118, 2.72, 5.731], [0.007, 9.929, 5.716], [2.559, 2.724, 5.73], [2.569, 6.319, 5.714], [2.551, 9.943, 5.737], [5.1, 6.335, 5.726], [1.284, 5.445, 5.758], [3.84, 1.807, 5.764], [1.285, 1.828, 5.778], [3.839, 5.436, 5.769], [3.835, 9.057, 5.785], [1.279, 9.024, 5.778], [3.836, 0.832, 6.885], [2.574, 0.086, 7.003], [1.285, 4.52, 7.025], [5.121, 3.634, 7.023], [2.578, 3.636, 7.03], [0.037, 7.285, 7.02], [3.85, 4.535, 7.065], [1.277, 8.064, 6.921], [1.292, 0.935, 7.074], [5.105, 0.06, 7.043], [3.841, 8.164, 7.112], [2.522, 7.283, 7.078], [0.028, 6.308, 8.172], [2.532, 6.296, 8.182], [2.568, 10.001, 8.226], [5.118, 9.976, 8.229], [2.58, 2.765, 8.232], [0.028, 2.761, 8.223], [1.323, 5.431, 8.334], [3.912, 9.116, 8.438], [3.82, 5.65, 8.396], [1.301, 2.051, 8.482], [1.274, 9.804, 8.784], [3.863, 2.682, 8.813], [1.264, 4.655, 9.724], [3.869, 8.534, 9.853], [3.859, 5.569, 9.935], [1.301, 1.599, 9.985], [1.327, 9.739, 10.17], [1.377, 7.145, 10.128], [3.901, 0.325, 10.212], [3.878, 2.907, 10.197], [4.819, 7.073, 10.959], [2.213, 5.731, 10.962], [4.8, 4.369, 10.978], [2.265, 0.3, 11.114], [4.753, 9.785, 11.094], [2.235, 8.406, 11.076], [2.22, 3.004, 11.047], [4.79, 1.62, 11.137], [0.548, 5.732, 11.909], [0.601, 3.056, 11.973], [3.121, 4.351, 11.952], [3.137, 7.045, 11.945], [0.551, 8.382, 11.999], [3.131, 9.774, 12.044], [0.553, 0.269, 12.065], [3.074, 1.681, 12.044], [0.518, 0.283, 14.051], [3.093, 9.78, 14.037], [0.553, 3.016, 13.984], [3.062, 1.651, 14.035], [0.536, 5.714, 13.939], [3.106, 4.354, 13.958], [0.533, 8.403, 14.002], [3.103, 7.062, 13.958], [0.509, 0.29, 16.038], [3.068, 9.788, 16.026], [0.525, 2.988, 15.98], [3.072, 1.638, 16.018], [0.534, 5.717, 15.942], [3.085, 4.35, 15.952], [0.523, 8.436, 15.995], [3.08, 7.079, 15.96], [1.405, 9.776, 16.978], [3.964, 8.422, 16.946], [1.406, 1.647, 16.968], [3.959, 0.293, 16.986], [1.417, 4.358, 16.91], [3.969, 3.004, 16.937], [1.416, 7.068, 16.921], [3.973, 5.713, 16.899], [2.302, 8.408, 17.904], [4.86, 7.057, 17.87], [2.291, 0.293, 17.942], [4.847, 9.769, 17.933], [2.302, 3.017, 17.887], [4.851, 1.66, 17.925], [2.313, 5.712, 17.856], [4.864, 4.368, 17.862], [4.834, 1.647, 19.919], [2.282, 0.288, 19.936], [4.848, 4.367, 19.847], [2.289, 2.992, 19.871], [4.849, 7.066, 19.859], [2.299, 5.712, 19.844], [4.838, 9.775, 19.932], [2.28, 8.432, 19.896]]}, "structure_relaxed_in_r2scan": {"lattice_angstrom": [[5.11, 0.0, 0.0], [0.0, 10.84, 0.0], [0.207, -2.542, 33.144]], "species": ["O", "O", "O", "O", "O", "O", "O", "O", "Co", "Co", "Co", "Co", "Co", "Co", "Co", "Co", "O", "O", "O", "O", "O", "O", "O", "O", "B", "B", "B", "B", "B", "Co", "N", "N", "N", "N", "N", "N", "B", "B", "B", "N", "B", "B", "N", "N", "N", "B", "B", "N", "N", "B", "B", "N", "N", "B", "B", "B", "N", "N", "B", "N", "N", "N", "N", "N", "N", "N", "N", "B", "B", "B", "B", "B", "B", "N", "N", "N", "N", "N", "N", "B", "B", "B", "B", "B", "B", "N", "N", "N", "N", "N", "N", "B", "B", "B", "B", "B", "B", "N", "N", "N", "N", "N", "N", "B", "B", "B", "B", "B", "B", "N", "N", "N", "N", "N", "N", "B", "B", "B", "B", "B", "B", "N", "N", "N", "N", "N", "N", "B", "B", "B", "B", "B", "B", "N", "N", "N", "N", "B", "B", "N", "B", "B", "B", "B", "N", "N", "N", "N", "N", "N", "N", "B", "B", "B", "B", "B", "B", "N", "B", "N", "B", "B", "B", "N", "N", "N", "B", "N", "B", "O", "N", "O", "N", "N", "N", "B", "B", "B", "B", "B", "B", "O", "O", "O", "O", "O", "O", "O", "O", "Co", "Co", "Co", "Co", "Co", "Co", "Co", "Co", "O", "O", "O", "O", "O", "O", "O", "O", "Pd", "Pd", "Pd", "Pd", "Pd", "Pd", "Pd", "Pd", "O", "O", "O", "O", "O", "O", "O", "O", "Co", "Co", "Co", "Co", "Co", "Co", "Co", "Co", "O", "O", "O", "O", "O", "O", "O", "O", "Pd", "Pd", "Pd", "Pd", "Pd", "Pd", "Pd", "Pd"], "cartesian_positions_angstrom": [[2.029, 8.246, -11.262], [4.59, 6.898, -11.254], [4.586, 9.612, -11.247], [2.043, 5.507, -11.227], [2.027, 0.145, -11.206], [4.574, 4.168, -11.163], [4.578, 1.473, -11.156], [2.042, 2.825, -11.148], [2.922, 9.579, -10.307], [2.938, 6.915, -10.322], [0.37, 5.537, -10.296], [0.317, 8.262, -10.301], [0.374, 0.123, -10.252], [2.89, 4.188, -10.213], [2.873, 1.454, -10.199], [0.379, 2.814, -10.185], [3.802, 8.246, -9.364], [1.244, 4.242, -9.293], [1.291, 6.909, -9.316], [3.841, 0.01, -9.231], [1.283, 9.603, -9.237], [1.241, 1.448, -9.247], [3.849, 5.617, -9.179], [3.836, 2.779, -9.113], [1.285, 6.659, -7.931], [3.835, 10.346, -7.87], [1.279, 9.999, -7.835], [3.839, 6.165, -7.843], [3.83, 2.782, -7.696], [1.266, 4.546, -7.434], [2.552, 10.232, -7.226], [5.111, 10.224, -7.223], [2.537, 6.442, -7.231], [0.027, 6.446, -7.234], [2.485, 2.945, -7.074], [0.06, 2.944, -7.063], [1.274, 2.084, -6.873], [2.582, 0.083, -5.83], [5.082, 0.08, -5.827], [1.276, 1.003, -5.817], [2.561, 7.267, -5.83], [0.009, 7.271, -5.833], [1.285, 8.04, -5.692], [3.838, 8.03, -5.688], [3.832, 0.914, -5.712], [2.596, 3.668, -5.635], [5.065, 3.666, -5.632], [3.831, 4.487, -5.65], [1.275, 4.462, -5.608], [3.839, 9.042, -4.539], [1.283, 9.03, -4.536], [2.55, 9.946, -4.526], [0.017, 9.946, -4.524], [3.831, 5.423, -4.505], [3.832, 1.791, -4.483], [1.277, 5.454, -4.482], [2.555, 6.315, -4.466], [5.109, 6.315, -4.468], [1.276, 1.826, -4.447], [2.556, 2.688, -4.436], [-0.003, 2.69, -4.433], [3.832, 4.517, -3.194], [3.832, 8.13, -3.194], [3.832, 0.903, -3.194], [1.278, 4.517, -3.194], [1.278, 8.13, -3.194], [1.278, 0.903, -3.194], [0.0, 7.227, -3.194], [0.0, 0.0, -3.194], [0.0, 3.613, -3.194], [2.555, 7.227, -3.194], [2.555, 0.0, -3.194], [2.555, 3.613, -3.194], [0.0, 6.323, -1.916], [0.0, 9.936, -1.916], [0.0, 2.71, -1.916], [2.555, 6.323, -1.916], [2.555, 9.936, -1.916], [2.555, 2.71, -1.916], [1.278, 9.033, -1.916], [1.278, 1.807, -1.916], [1.278, 5.42, -1.916], [3.832, 9.033, -1.916], [3.832, 1.807, -1.916], [3.832, 5.42, -1.916], [1.278, 8.13, -0.639], [1.278, 0.903, -0.639], [1.278, 4.517, -0.639], [3.832, 8.13, -0.639], [3.832, 0.903, -0.639], [3.832, 4.517, -0.639], [2.555, 0.0, -0.639], [2.555, 3.613, -0.639], [2.555, 7.227, -0.639], [5.11, 0.0, -0.639], [5.11, 3.613, -0.639], [5.11, 7.227, -0.639], [2.555, 9.936, 0.639], [2.555, 2.71, 0.639], [2.555, 6.323, 0.639], [0.0, 9.936, 0.639], [0.0, 2.71, 0.639], [0.0, 6.323, 0.639], [3.832, 1.807, 0.639], [3.832, 5.42, 0.639], [3.832, 9.033, 0.639], [1.278, 1.807, 0.639], [1.278, 5.42, 0.639], [1.278, 9.033, 0.639], [3.832, 0.903, 1.916], [3.832, 4.517, 1.916], [3.832, 8.13, 1.916], [1.278, 0.903, 1.916], [1.278, 4.517, 1.916], [1.278, 8.13, 1.916], [0.0, 3.613, 1.916], [0.0, 7.227, 1.916], [0.0, 0.0, 1.916], [2.555, 3.613, 1.916], [2.555, 7.227, 1.916], [2.555, 0.0, 1.916], [0.0, 2.71, 3.194], [0.0, 6.323, 3.194], [0.0, 9.936, 3.194], [2.555, 2.71, 3.194], [2.555, 6.323, 3.194], [2.555, 9.936, 3.194], [1.278, 5.42, 3.194], [1.278, 9.033, 3.194], [1.278, 1.807, 3.194], [3.832, 5.42, 3.194], [3.832, 9.033, 3.194], [3.832, 1.807, 3.194], [3.836, 0.898, 4.449], [1.28, 4.515, 4.472], [1.274, 8.122, 4.448], [1.279, 0.893, 4.477], [0.003, 3.61, 4.473], [2.558, -0.005, 4.471], [3.83, 4.513, 4.48], [2.556, 3.606, 4.474], [-0.005, 7.223, 4.47], [2.554, 7.229, 4.473], [-0.002, -0.004, 4.468], [3.831, 8.129, 4.488], [5.117, 2.708, 5.732], [0.001, 9.926, 5.726], [2.561, 2.707, 5.734], [2.554, 6.318, 5.727], [2.549, 9.924, 5.75], [5.1, 6.322, 5.737], [1.278, 5.422, 5.759], [3.841, 1.805, 5.752], [1.284, 1.808, 5.768], [3.833, 5.427, 5.773], [3.833, 9.041, 5.784], [1.272, 9.013, 5.77], [3.838, 0.826, 6.908], [2.564, 0.048, 7.006], [1.281, 4.503, 7.047], [5.115, 3.609, 7.024], [2.575, 3.613, 7.024], [0.014, 7.256, 7.013], [3.845, 4.522, 7.081], [1.264, 8.062, 6.934], [1.297, 0.902, 7.077], [5.126, 0.031, 7.042], [3.824, 8.138, 7.128], [2.518, 7.26, 7.088], [0.024, 6.291, 8.177], [2.521, 6.279, 8.199], [2.575, 9.982, 8.243], [5.13, 9.949, 8.23], [2.576, 2.708, 8.221], [0.028, 2.722, 8.231], [1.306, 5.41, 8.326], [3.921, 9.084, 8.44], [3.815, 5.623, 8.388], [1.295, 2.013, 8.491], [1.286, 9.781, 8.803], [3.862, 2.63, 8.814], [1.261, 4.622, 9.746], [3.866, 8.517, 9.862], [3.856, 5.56, 9.944], [1.3, 1.586, 10.003], [1.319, 9.727, 10.186], [1.367, 7.136, 10.137], [3.892, 0.315, 10.225], [3.866, 2.893, 10.193], [4.815, 7.065, 10.971], [2.206, 5.724, 10.973], [4.793, 4.358, 10.988], [2.258, 0.29, 11.124], [4.743, 9.773, 11.109], [2.231, 8.39, 11.096], [2.214, 2.991, 11.052], [4.788, 1.604, 11.15], [0.539, 5.721, 11.926], [0.591, 3.043, 11.99], [3.103, 4.336, 11.961], [3.139, 7.028, 11.966], [0.538, 8.368, 12.023], [3.118, 9.77, 12.065], [0.553, 0.251, 12.082], [3.063, 1.668, 12.064], [0.517, 0.272, 14.063], [3.093, 9.772, 14.052], [0.546, 3.006, 14.0], [3.054, 1.644, 14.051], [0.524, 5.704, 13.956], [3.087, 4.341, 13.972], [0.522, 8.391, 14.019], [3.096, 7.052, 13.976], [0.506, 0.281, 16.054], [3.062, 9.776, 16.044], [0.515, 2.981, 16.003], [3.063, 1.628, 16.038], [0.523, 5.706, 15.964], [3.074, 4.341, 15.975], [0.514, 8.427, 16.016], [3.072, 7.068, 15.983], [1.395, 9.768, 17.0], [3.954, 8.412, 16.973], [1.395, 1.639, 16.994], [3.951, 0.283, 17.008], [1.404, 4.35, 16.938], [3.957, 2.995, 16.962], [1.404, 7.059, 16.947], [3.96, 5.703, 16.929], [2.287, 8.4, 17.934], [4.845, 7.048, 17.905], [2.279, 0.285, 17.969], [4.835, 9.759, 17.962], [2.288, 3.008, 17.921], [4.836, 1.651, 17.954], [2.296, 5.703, 17.891], [4.848, 4.356, 17.897], [4.816, 1.639, 19.958], [2.268, 0.282, 19.968], [4.825, 4.356, 19.889], [2.27, 2.98, 19.914], [4.826, 7.052, 19.898], [2.275, 5.702, 19.885], [4.819, 9.765, 19.967], [2.264, 8.424, 19.93]]}}], "notes_on_the_results": {"notes": ["in cell 1 one or more of the contact's atoms have at least four N neighbours, as in their nitride, which the mixed layer's thickness can miss; the barrier is that of this reacted interface", "the search could add or remove atoms at the chemical potentials given, as if from a reservoir, and the interface energy includes what that gained; had the two crystals been their only source, with pure elements left over, the same cells would give 3.14 J/m², or less if those elements reacted in turn"]}, "run_times": ["structure search with the learned potential PET-MAD, 2 runs (170 to 245 atoms): 1,065 to 1,451 s each on 16 vCPUs (AMD EPYC).", "r²SCAN relaxation in our DFT code (245 atoms): 792 s on 16 vCPUs (Intel Xeon).", "r²SCAN single point in our DFT code (245 atoms): 5,522 s on 16 vCPUs (Intel Xeon)."]}